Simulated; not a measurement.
{"formula": "CaMg2N2", "space_group": "P-3m1", "property": "surface energy and band edges", "of": {"face": "(1 0 -1 1)", "termination": "Mg, with N at 0.66 Å beneath it as cut"}, "method": {"name": "r²SCAN on a slab, with HSE06 for the band edges that are marked so", "program": "dft", "known_error": "In our tests on ten faces, ionisation energies were on average 0.4 eV off in HSE06 and 0.8 in r²SCAN, and up to 1.1 and 1.7 too low (MgO), and seven faces' affinities 0.3 and 0.4 eV off on average, and up to 0.9 and 1.2; the surface energy is untested."}, "notes": ["The band edges are the crystal's own, and leave out the face's states in the gap.", "The cut breaks 8.4 Ca–N (2.60 Å) and 8.4 Mg–N (2.11 Å) bonds per nm², for the two new faces together.", "The slab is bare and stoichiometric. A learned potential (PET-OMat) chose its cut and starting positions, from which r²SCAN relaxed it, with its middle held. A reconstruction may have been missed.", "The remaining notes are on the crystal's structure and ground state.", "The gap in r²SCAN is typically 20 to 30% too narrow, by our tests."], "caution": "Some of these results are doubtful; see the notes after them.", "structure": {"cell": {"a": 3.53, "c": 6.056}, "sites": [["Ca", "1a", 0, 0, 0], ["Mg", "2d", "1/3", "2/3", 0.3598], ["N", "2d", "1/3", "2/3", 0.7331]], "relaxed_in": "r²SCAN", "starting_structure": "a calculated one from the Materials Project", "slab": {"atoms": 40, "thickness_A": 21.8, "surface_cell": {"a": 3.53, "b": 7.01, "gamma": 75.4}}}, "values": {"surface_energy_J_per_m2": 1.04, "ionisation_energy_eV": 3.2, "electron_affinity_eV": 0.43, "ionisation_energy_hse06_eV": 3.49, "electron_affinity_hse06_eV": 0.24, "gap_at_face_eV": 1.75, "empty_surface_states_below_conduction_bottom_eV": 1.02, "tensile_surface_stress_averaged_over_directions_N_per_m": 2.0, "outer_atoms_move_out_from_slab_middle_A": {"Mg": -0.14}}, "ground_state": {"method": "r²SCAN", "program": "dft", "energy_above_hull_meV_per_atom": 0, "magnetic_order": "none"}, "notes_on_the_results": {"notes": ["The lowest of the face's empty states lies only 1.45 eV under the vacuum level, and so may reach well outside the face."]}, "run_times": {"this_property": ["The learned potential PET-OMat, first guess at the structure, which DFT may not use (5 atoms): 9 s on 4 vCPUs (Intel Xeon).", "The learned potential PET-OMat, screening and relaxations of candidate slabs, 3 runs (at most 128 atoms): from 25 s (1 face) to 2.5 min (12 faces) on 16 vCPUs, summing to 3.5 min.", "r²SCAN relaxation in a fixed cell, 2 runs (25 k-points, cell with vacuum): 5 s (15 atoms, 4 steps) and 9 s (20 atoms, 2 steps) on 4 vCPUs (AMD EPYC).", "r²SCAN relaxation in a fixed cell, 6 runs (cell with vacuum): from 13 s (40 atoms, 15 k-points, 3 steps) to 52 s (90 atoms, 6 k-points, 5 steps) on 16 vCPUs (AMD EPYC), summing to 2.3 min.", "r²SCAN single point, 11 runs: from 3 s (5 atoms, 144 k-points) to 30 s (30 atoms, 18 k-points, cell with vacuum) on 4 vCPUs, summing to 2.3 min.", "r²SCAN single point, 5 runs (cell with vacuum): from 15 s (40 atoms, 18 k-points) to 42 s (60 atoms, 9 k-points) on 16 vCPUs, summing to 2.2 min.", "r²SCAN single point with band energies, 3 runs: from 4 s (5 atoms, 144 k-points, bands at 1 k-point) to 26 s (20 atoms, 36 k-points, bands at 19 k-points, cell with vacuum) on 4 vCPUs (AMD EPYC), summing to 36 s.", "r²SCAN single point with band energies, 3 runs (cell with vacuum): from 28 s (40 atoms, 18 k-points, bands at 31 k-points) to 79 s (90 atoms, 9 k-points, bands at 20 k-points) on 16 vCPUs (AMD EPYC), summing to 2.4 min.", "HSE06 single point with band energies (5 atoms, 196 k-points, bands at 2 k-points): 12 s on 16 vCPUs (Intel Xeon).", "HSE06 single point, 4 runs (cell with vacuum): from 28 s (15 atoms, 16 k-points) to 55 min (60 atoms, 4 k-points) on 16 vCPUs (AMD EPYC), summing to 63 min.", "Together these used 20 vCPU-hours.", "These runs were for 4 cuts of its faces together."]}}